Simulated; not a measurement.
{"formula": "EuCu6P2", "space_group": "P4/mmm", "property": "relaxed structure and formation energy", "method": {"name": "r²SCAN", "program": "dft", "known_error": "On compounds other than oxides and halides in our tests, it missed measured formation enthalpies by 0.06 eV per atom and volumes by 1.6% on average. Its competing phases and elements may have used any of our builds. Put on one zero, their energies agreed within 0.13 meV per atom in nine of ten, but about one magnetic run in fifty ended in another state."}, "notes": ["A learned potential took the relaxation's first steps, and DFT finished it. No distortion of lower symmetry was looked for, except any that an order of spins or orbitals brings, so the crystal may be unstable against one.", "The hull is built from a list of measured and predicted phases of these elements, in the same method. Most of those were relaxed by a learned potential and then loosely by DFT, which in a few left the potential's cell as it was.", "In our tests the cohesive energies of 22 transition metals missed by 0.4 eV per atom on average, and a compound carries its elements' errors in proportion.", "The states at the Fermi level are averaged over about 0.1 eV.", "A label such as Cu1 counts that element's sites, in the structure's order.", "Our list of phases has no other structure of this formula, so none was compared.", "r²SCAN puts Eu's filled 4f levels too high, which narrows the gap of a compound of divalent Eu or closes it, and its volume can be 5% too small. It also binds trivalent Eu too weakly, by about 0.6 eV for each Eu atom beyond its usual error, in our test against measurement.", "r²SCAN can choose the wrong magnetic order in a metal."], "values": {"formation_energy_eV_per_atom": -0.383, "energy_above_hull_meV_per_atom": 28, "cohesive_energy_eV_per_atom": 3.97, "band_gap_eV": 0.0, "states_at_fermi_level_per_eV_per_atom": 0.36, "unenhanced_sommerfeld_coefficient_mJ_per_K2_per_mol_of_atoms": 0.86, "density_g_per_cm3": 7.59, "volume_Å3_per_atom": 14.47, "magnetic_order": "ferromagnetic", "kind_of_order_is_decided_in_this_method": true, "net_moment_μB_per_formula_unit": 6.75, "dimensions_of_bonding": 3, "is_polar": false, "nearest_neighbours_Å": {"Cu–P": 2.28, "Cu–Cu": 2.51, "Eu–P": 3.15}, "neighbours": {"Eu": "8 P at 3.15 Å and 8 Cu at 3.32 Å [distorted EuP₈ cube]", "Cu1": "12 Cu (8 at 2.51 and 4 at 2.77 Å) [distorted cuboctahedron]", "Cu2": "12 Cu (8 at 2.51 and 4 at 2.77 Å) and 2 P at 2.74 Å", "Cu3": "2 P at 2.28 Å, 8 Cu (4 at 2.51 and 4 at 2.77 Å) and 2 Eu at 3.32 Å [1 more Cu at 3.13 Å]", "P": "5 Cu (4 at 2.28 and 1 at 2.74 Å) and 4 Eu at 3.15 Å"}, "shortest_distances_of_other_pairs_Å": {"Eu–Eu": 3.92}, "lowest_mixture_of_other_formulas": [{"formula": "EuCu4P2", "space_group": "P4_2/mnm", "share_of_atoms": 0.778, "formation_energy_eV_per_atom": -0.529, "structure_is_by_analogy": true}, {"formula": "Cu", "share_of_atoms": 0.222}], "energy_above_that_mixture_meV_per_atom": 28}, "structure": {"cell": {"a": 3.918, "c": 8.48}, "sites": [["Eu", "1a", 0, 0, 0], ["Cu", "1b", 0, 0, 0.5], ["Cu", "1d", 0.5, 0.5, 0.5], ["Cu", "4i", 0, 0.5, 0.3154], ["P", "2h", 0.5, 0.5, 0.1767]], "relaxed_in": "r²SCAN", "before_relaxation": {"source": "a calculated one from the Alexandria database", "space_group": "P4/mmm", "cell": {"a": 3.928, "c": 8.521}, "sites": [["Eu", "1a", 0, 0, 0], ["Cu", "1b", 0, 0, 0.5], ["Cu", "1d", 0.5, 0.5, 0.5], ["Cu", "4i", 0, 0.5, 0.3091], ["P", "2h", 0.5, 0.5, 0.1654]]}}, "notes_on_the_results": {"notes": ["Through its 8 P, Eu shares faces with 4 Eu, and edges with 4 Eu. That count leaves out Cu.", "The formation energy is relative to distorted bcc Eu (antiferromagnetic in r²SCAN), fcc Cu and black P (measured enthalpies usually start from red P or else from white P, which lies higher).", "The relaxed crystal is itself among the listed phases, one from Alexandria."]}, "run_times": {"relaxation_and_ground_state": ["The learned potential PET-OMat, first guess at the structure, which DFT may not use (9 atoms): 10 s on 4 vCPUs (AMD EPYC).", "r²SCAN single point, 9 runs (spin-polarised): from 17 s (9 atoms, 64 k-points) to 45 s (18 atoms, 150 k-points, light settings) on 4 vCPUs (Intel Xeon), summing to 4.4 min.", "r²SCAN single point, 6 runs (spin-polarised): from 15 s (18 atoms, 192 k-points, light settings) to 2.3 min (36 atoms, 180 k-points, light settings) on 16 vCPUs (Intel Xeon), summing to 4.4 min.", "r²SCAN relaxation (9 atoms, 294 k-points, spin-polarised, 6 steps): 23 s on 16 vCPUs (Intel Xeon).", "r²SCAN single point with band energies (9 atoms, 648 k-points, bands at 164 k-points, spin-polarised): 68 s on 16 vCPUs (Intel Xeon).", "Together these used 1.9 vCPU-hours."]}}